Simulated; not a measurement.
{"property": "hyperfine couplings of a paramagnetic defect, as ESR and ENDOR would see them", "host": "bixbyite Y₂O₃", "formula": "Y2O3", "defect": "N on a site of O next to a vacancy of Y", "symbol": "N_O–v_Y", "charge": -1, "spin_S": "1/2", "lies_on": "site 2 of Y's 2 kinds (6 O at a mean 2.28 Å in the crystal)", "method": "Every coupling is calculated by DFT, and not measured, in the plane-wave PAW program VASP 6.6.1 (a patched build), with the tensors as in Szász, Hornos, Marsman and Gali (Phys. Rev. B 88, 075202). Each is under its method's name: the screened hybrid HSE06; DD-PBE0, an unscreened hybrid with a share of 1/ε∞ = 0.267 of exact exchange (with ε∞ from r²SCAN in our DFT code); the meta-GGA r²SCAN; or the GGA PBEsol. With less exact exchange a trapped carrier tends to spread further. The cell has 160 sites, on r²SCAN's lattice from our DFT code, with the Γ point alone, a cutoff of 400 eV and the PAW files N, O and Y_sv. The starting structure and the spin came from an earlier search over sites, shapes and spins, in r²SCAN and HSE06 in our DFT code. HSE06 relaxed it at that spin, aiming at forces under 0.05 eV/Å. Each method was then made self-consistent at that one structure and spin, from HSE06's orbitals. The contact term includes VASP's perturbative term for the core's polarisation at N and O, which VASP finds with a GGA's potential in every method. It leaves out the frozen core's polarisation at Y. The calculation is scalar-relativistic, with no spin–orbit coupling, and so has no g shift and no orbital term. It has no vibrations either. Nuclear spins, moments and abundances are from EasySpin's table, after Stone (IAEA INDC(NDS)-0658 and 0650).", "lab_check": "For nuclei other than transition-metal guests' own, the method passed its check against 73 measured couplings of 45 centres: HSE06's median error in a coupling's size was 7%, with 65 within 30%. DD-PBE0's was 7%, r²SCAN's 10% and PBEsol's 19%. HSE06's median error in 16 measured quadrupole couplings' sizes was 8%, and 58 of 71 centres had the point group of their source's model. Signs weren't checked, and many of the measured values were read from abstracts or from others' tables. Another 8 measured centres have no finished calculation.", "known_error": "In tests in HSE06 on a few centres, the largest coupling of the atom with the most spin changed by up to 7% in a cell twice as large (5 centres, in SiC, AlN, Si₃N₄ and HfO₂), by up to 3% with a higher cutoff and finer grids (9 centres), and by under 1% when relaxed further (10). In the first two of those tests, weaker couplings changed by up to 11% and 6%. All of those were at the Γ point. For five more centres in smaller cells of InGaZnO₄, In₂O₃ and ZnO, three of them at a mean-value point, the higher cutoff and finer grids changed none by over 4%. In narrower gaps the spin reaches further, and the errors are larger: for Se⁺ in Si, in PBEsol, 512 sites on a mesh changed the nearest Si's coupling by about 20%, and a weaker one by over a factor of two. Each PAW file was tested on a few small radicals or free ions, against all-electron X2C in PySCF in the same functional, with the coupling's operator by our own code. Each isotope below has VASP's error in a for the worst test with s-like spin, and for the worst with pure p or d spin, whose a comes from polarisation alone, where there was such a test. Those errors are percentages of the all-electron HSE06 value, and a positive one lies on the side away from zero. With p or d spin, much of r²SCAN's and PBEsol's difference from HSE06 in a is this error in the core's treatment, so b and the atoms' spins compare the functionals more fairly. The field gradients weren't tested in that way. Quadrupole couplings of B, Zn, Ga, Ge and In may be somewhat off. Searching 61 defects again, with three times the random moves, found a lower state at 7 of their 183 stable charges (4%).", "definitions": "Couplings are for H = S·A·I, with the state's whole spin S, and include the sign of the isotope's magnetic moment. The isotropic part a is the contact term. The axial part b is half of the dipolar principal value of largest size, so an axial tensor has a + 2b along its axis and a − b across it. At g = 2, 28.0 MHz splits a line by 1 mT. Vzz is the electric field gradient's principal value of largest size, and η is |Vxx − Vyy|/|Vzz|. In the methods other than HSE06, b and Vzz are from the principal values whose axes lie nearest to HSE06's. An atom's spin is the net spin, in electrons, of all the space that is nearer to it than to any other atom, so a vacancy's is shared among its neighbours. The parts by angular momentum are those within its PAW sphere, which misses much of a diffuse orbital and can take in some of a neighbour's. Places are in Å from the defect's middle. They and the axes are in the Cartesian frame of the primitive cell below. A small v is a vacancy.", "notes": ["In the search this charge was never the lowest, at any Fermi level in the gap, so it would be seen only out of equilibrium, as after light or irradiation."], "structure_in_HSE06": {"in_words": "One N lies between the sites, with 1 O at 1.38 Å and 2 Y at 2.41 to 2.55 Å. A 4-fold site of O is empty, 1.06 Å from the N. A 6-fold site of Y is empty, 2.10 Å from the N. The two empty sites are 2.25 Å apart. Of the host's other atoms, these have drawn apart: Y–O from 2.33 to 3.26 Å.", "atoms_as_element_x_y_z_spin": ["N 0.14 0.06 0.81 0.73", "O 0.94 1.17 0.75 0.21", "Y -2.19 0.29 1.83 0.00", "Y 0.56 -2.08 1.82 0.01", "Y -1.89 -2.12 -0.99 0.00", "O -1.23 -0.87 -2.59 0.01", "O 2.14 1.97 -2.60 0.00", "O 2.01 -1.34 -2.25 0.00", "O -1.10 2.44 -2.25 0.00", "O -3.34 -1.01 0.31 0.00", "O -1.00 -3.35 0.73 0.00", "O -0.92 -1.05 3.26 0.02", "O 2.02 -0.74 2.97 0.00", "O -1.09 1.85 2.94 0.00"]}, "spin_on_all_atoms_by_element": {"HSE06": {"N": 0.73, "O": 0.25, "Y": 0.02}, "DD-PBE0": {"N": 0.73, "O": 0.25, "Y": 0.02}, "r²SCAN": {"N": 0.72, "O": 0.26, "Y": 0.02}, "PBEsol": {"N": 0.67, "O": 0.3, "Y": 0.03}}, "isotopes": {"¹⁴N": {"I": "1", "γ/2π_MHz/T": 3.078, "Q_barn": 0.02044, "natural_abundance_percent": 99.632, "tests_on_radicals": {"with s-like spin": {"all_electron_a_in_HSE06_MHz": 127, "VASP's_error_percent": {"HSE06": 2, "r²SCAN": 13, "PBEsol": 5}}, "with pure p spin": {"all_electron_a_in_HSE06_MHz": 26.2, "VASP's_error_percent": {"HSE06": 6, "r²SCAN": 67, "PBEsol": 22}}, "VASP's_error_in_b_in_HSE06_percent": 3}}, "¹⁷O": {"I": "5/2", "γ/2π_MHz/T": -5.774, "Q_barn": -0.0256, "natural_abundance_percent": 0.038, "tests_on_radicals": {"with s-like spin": {"all_electron_a_in_HSE06_MHz": -275, "VASP's_error_percent": {"HSE06": 3, "r²SCAN": 15, "PBEsol": 6}}, "with pure p spin": {"all_electron_a_in_HSE06_MHz": -58.8, "VASP's_error_percent": {"HSE06": 5, "r²SCAN": 69, "PBEsol": 19}}, "VASP's_error_in_b_in_HSE06_percent": 2}}, "⁸⁹Y": {"I": "1/2", "γ/2π_MHz/T": -2.095, "natural_abundance_percent": 100.0, "tests_on_radicals": {"with pure d spin": "none", "with s-like spin": {"all_electron_a_in_HSE06_MHz": -782, "VASP's_error_percent": {"HSE06": 3, "r²SCAN": 4, "PBEsol": 3}}, "VASP's_error_in_b_in_HSE06_percent": 8}}}, "about_the_shells": "No symmetry was imposed on the runs. The approximate point group has those of the crystal's operations that keep the nearby atoms within 0.07 Å (0.2 Å in a flexible network, if its bonds match), and the main spins and their couplings within 15%, in HSE06 or on a mesh if one was run. Spins and tensors are averaged over it, since the supercell and its k-point often have less symmetry than the defect. Where they split like nuclei by more than that, the group found is too low. A shell is the nuclei of one element that lie about as far from the defect's middle and whose principal values match within about 5% of the largest, by symmetry or by chance. Its values are their mean, and its place, neighbours and axis are those of one of them. Only the defect's own atoms, those with the most spin and the most strongly coupled are given, and none that lies nearly as close to the defect's image in the next cell. The values are for one frozen structure, whose spin can be gathered on fewer atoms than ESR finds. A real centre that hops or tunnels between like distortions shows their average, and one on another of the host's sites may differ.", "approximate_point_group": "C1", "shells": [{"nucleus": "¹⁴N", "count": 1, "role": "the defect's own and the one with the most spin in HSE06", "place_Å": "0.14 0.06 0.81", "neighbours": "1 O at 1.38 Å and 2 Y at 2.41 to 2.55 Å", "spin_on_each_atom": {"HSE06": 0.73, "DD-PBE0": 0.734, "r²SCAN": 0.722, "PBEsol": 0.667}, "spin_in_its_sphere_in_HSE06": {"s": 0.019, "p": 0.464}, "isotropic_a_MHz": {"HSE06": 29.7, "DD-PBE0": 30.3, "r²SCAN": 51.7, "PBEsol": 17.7}, "core's_part_of_a_in_HSE06_MHz": -35.7, "axial_b_MHz": {"HSE06": 35.4, "DD-PBE0": 35.6, "r²SCAN": 35.8, "PBEsol": 31.4}, "principal_values_in_HSE06_MHz": [100, -7.61, -3.86], "axis_of_b_in_HSE06": "0.02 0.07 1.00", "quadrupole_coupling_eQVzz/h_MHz": {"HSE06": -7.0, "DD-PBE0": -7.04, "r²SCAN": -6.96, "PBEsol": -6.48}, "η_in_HSE06": 0.47}, {"nucleus": "¹⁷O", "count": 1, "place_Å": "0.94 1.17 0.75", "from_the_nearest_atom_with_the_most_spin_Å": 1.38, "neighbours": "1 N at 1.38 Å and 2 Y at 2.37 to 2.44 Å", "spin_on_each_atom": {"HSE06": 0.205, "DD-PBE0": 0.203, "r²SCAN": 0.208, "PBEsol": 0.231}, "spin_in_its_sphere_in_HSE06": {"s": 0.004, "p": 0.163}, "isotropic_a_MHz": {"HSE06": -24.2, "DD-PBE0": -24.8, "r²SCAN": -38.4, "PBEsol": -10.9}, "core's_part_of_a_in_HSE06_MHz": 29.7, "axial_b_MHz": {"HSE06": -37.1, "DD-PBE0": -36.9, "r²SCAN": -36.6, "PBEsol": -38.5}, "principal_values_in_HSE06_MHz": [-98.3, 14.4, 11.4], "axis_of_b_in_HSE06": "-0.02 0.02 1.00", "quadrupole_coupling_eQVzz/h_MHz": {"HSE06": -11.5, "DD-PBE0": -11.6, "r²SCAN": -11.5, "PBEsol": -10.6}, "η_in_HSE06": 0.5}, {"nucleus": "¹⁷O", "count": 1, "place_Å": "-0.92 -1.05 3.26", "from_the_nearest_atom_with_the_most_spin_Å": 2.89, "neighbours": "4 Y at 2.26 to 2.34 Å", "spin_on_each_atom": {"HSE06": 0.023, "DD-PBE0": 0.022, "r²SCAN": 0.025, "PBEsol": 0.029}, "spin_in_its_sphere_in_HSE06": {"s": 0.001, "p": 0.017}, "isotropic_a_MHz": {"HSE06": -6.78, "DD-PBE0": -6.84, "r²SCAN": -8.23, "PBEsol": -5.58}, "core's_part_of_a_in_HSE06_MHz": 2.8, "axial_b_MHz": {"HSE06": -3.6, "DD-PBE0": -3.57, "r²SCAN": -4.11, "PBEsol": -4.26}, "principal_values_in_HSE06_MHz": [-14.0, -3.2, -3.16], "axis_of_b_in_HSE06": "-0.41 -0.53 0.74", "quadrupole_coupling_eQVzz/h_MHz": {"HSE06": -0.95, "DD-PBE0": -0.97, "r²SCAN": -1.03, "PBEsol": -0.9}, "η_in_HSE06": 0.48}, {"nucleus": "⁸⁹Y", "count": 1, "place_Å": "-2.19 0.29 1.83", "from_the_nearest_atom_with_the_most_spin_Å": 2.55, "neighbours": "5 O at 2.21 to 2.34 Å and 1 N at 2.55 Å", "spin_on_each_atom": {"HSE06": 0.001, "DD-PBE0": 0.001, "r²SCAN": 0.0, "PBEsol": 0.004}, "spin_in_its_sphere_in_HSE06": {"s": -0.001, "p": -0.001, "d": 0.002, "f": 0.001}, "isotropic_a_MHz": {"HSE06": 5.84, "DD-PBE0": 5.88, "r²SCAN": 6.96, "PBEsol": 5.55}, "axial_b_MHz": {"HSE06": -0.43, "DD-PBE0": -0.43, "r²SCAN": -0.45, "PBEsol": -0.41}, "principal_values_in_HSE06_MHz": [6.51, 6.03, 4.99], "axis_of_b_in_HSE06": "0.96 0.04 0.26"}, {"nucleus": "⁸⁹Y", "count": 1, "place_Å": "0.56 -2.08 1.82", "from_the_nearest_atom_with_the_most_spin_Å": 2.41, "neighbours": "5 O at 2.25 to 2.30 Å and 1 N at 2.41 Å", "spin_on_each_atom": {"HSE06": 0.005, "DD-PBE0": 0.005, "r²SCAN": 0.004, "PBEsol": 0.009}, "spin_in_its_sphere_in_HSE06": {"s": -0.001, "p": -0.001, "d": 0.006, "f": 0.002}, "isotropic_a_MHz": {"HSE06": 5.32, "DD-PBE0": 5.33, "r²SCAN": 6.53, "PBEsol": 4.88}, "axial_b_MHz": {"HSE06": -0.73, "DD-PBE0": -0.73, "r²SCAN": -0.73, "PBEsol": -0.68}, "principal_values_in_HSE06_MHz": [6.32, 5.76, 3.87], "axis_of_b_in_HSE06": "-0.13 0.94 0.32"}, {"nucleus": "⁸⁹Y", "count": 1, "place_Å": "-2.54 -2.10 4.44", "from_the_nearest_atom_with_the_most_spin_Å": 5.0, "neighbours": "6 O at 2.24 to 2.33 Å", "spin_on_each_atom": {"HSE06": 0.001, "DD-PBE0": 0.001, "r²SCAN": 0.001, "PBEsol": 0.002}, "spin_in_its_sphere_in_HSE06": {"p": 0.001, "d": 0.001}, "isotropic_a_MHz": {"HSE06": -1.91, "DD-PBE0": -1.88, "r²SCAN": -2.41, "PBEsol": -2.77}, "axial_b_MHz": {"HSE06": -0.2, "DD-PBE0": -0.2, "r²SCAN": -0.24, "PBEsol": -0.29}, "principal_values_in_HSE06_MHz": [-2.32, -1.71, -1.69], "axis_of_b_in_HSE06": "0.67 0.53 -0.52"}, {"nucleus": "⁸⁹Y", "count": 1, "place_Å": "0.36 3.20 1.83", "from_the_nearest_atom_with_the_most_spin_Å": 3.31, "neighbours": "6 O at 2.22 to 2.37 Å", "spin_on_each_atom": {"HSE06": 0.004, "DD-PBE0": 0.003, "r²SCAN": 0.004, "PBEsol": 0.006}, "spin_in_its_sphere_in_HSE06": {"p": 0.001, "d": 0.004, "f": 0.001}, "isotropic_a_MHz": {"HSE06": -1.1, "DD-PBE0": -1.12, "r²SCAN": -1.06, "PBEsol": -1.36}, "axial_b_MHz": {"HSE06": -0.39, "DD-PBE0": -0.38, "r²SCAN": -0.41, "PBEsol": -0.46}, "principal_values_in_HSE06_MHz": [-1.87, -0.77, -0.66], "axis_of_b_in_HSE06": "-0.23 0.97 0.04"}, {"nucleus": "⁸⁹Y", "count": 1, "place_Å": "-1.89 -2.12 -0.99", "from_the_nearest_atom_with_the_most_spin_Å": 3.48, "neighbours": "5 O at 2.14 to 2.29 Å", "spin_on_each_atom": {"HSE06": 0.005, "DD-PBE0": 0.005, "r²SCAN": 0.005, "PBEsol": 0.007}, "spin_in_its_sphere_in_HSE06": {"p": 0.001, "d": 0.001}, "isotropic_a_MHz": {"HSE06": -0.27, "DD-PBE0": -0.3, "r²SCAN": -0.45, "PBEsol": -1.16}, "axial_b_MHz": {"HSE06": -0.3, "DD-PBE0": -0.3, "r²SCAN": -0.34, "PBEsol": -0.37}, "principal_values_in_HSE06_MHz": [-0.86, 0.04, 0.02], "axis_of_b_in_HSE06": "0.69 0.66 0.29"}], "agreement_between_methods": {"about": "Each is against HSE06. The overlap is 1 − Σ|s − s′|/Σ(|s| + |s′|) over all atoms, and is 1 where their spins are the same. The counts and the mean are over the shells above that have a principal value of 5 MHz or more in HSE06, and the mean is of the changes' sizes, in the principal value whose axis lies nearest to that of HSE06's largest. DD-PBE0 has nearly HSE06's share of exact exchange in this host, so their agreement is little test.", "DD-PBE0": {"overlap_of_the_atoms'_spins": 1.0, "shells_with_the_same_sign_of_a": "5 of 5", "same_strongest_shell": true, "mean_change_in_the_largest_principal_value_percent": 1}, "r²SCAN": {"overlap_of_the_atoms'_spins": 0.99, "shells_with_the_same_sign_of_a": "5 of 5", "same_strongest_shell": true, "mean_change_in_the_largest_principal_value_percent": 19}, "PBEsol": {"overlap_of_the_atoms'_spins": 0.94, "shells_with_the_same_sign_of_a": "5 of 5", "same_strongest_shell": false, "mean_change_in_the_largest_principal_value_percent": 10}}, "host_crystal": {"space_group": "Ia-3", "primitive_cell_Å": ["5.3045 5.3045 5.3045", "5.3045 -5.3045 -5.3045", "-5.3045 5.3045 -5.3045"], "supercell_matrix": [[-1, 1, 0], [0, -1, 1], [1, 2, 1]], "nearest_image_Å": 15}, "run_times": ["a rough start in PBEsol or PBEsol+U, an HSE06 relaxation, and the couplings in HSE06 and then in the three other methods, in VASP (159 atoms): 8,058 s on 32 vCPUs (AMD EPYC)."]}